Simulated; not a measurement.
{"formula": "ScIrSn", "space_group": "P-62m", "property": "orbital make-up of the electronic states", "method": {"name": "r²SCAN, with Löwdin's projections of the states", "program": "our DFT code", "known_error": "In our tests on 61 crystals, our DFT code and VASP agreed within 0.05 eV on a centre and 1 point on a share nine times in ten, but another choice of orbitals often changes a share by 10 to 60% of itself, and typically moves a centre by 0.1 eV, or by 0.3 for an early metal's d and 0.7 for a metal's p."}, "notes": ["Our DFT code projects the states on free atoms' orbitals, made orthogonal by Löwdin's method, and our own script averages over energy, so counts and shares are approximate.", "A shell's centre is the mean energy of the middle 80% of its filled states, over all its element's atoms, and its marks are the means around their 10% and 90% points. Its count includes its share of the bonds, so a formally empty shell has one too.", "Energies are from the Fermi level, and states are counted down to −12 eV, or −17 for Sc 3d, Sn 5s and Sn 5p. A shell may have gaps between its marks, so its centre is a mean and needn't be a level. Weight in a distant band can pull a mark far out, and the centre too.", "Densities of states are of both spins, and are converged to about 5%, except beside narrow peaks and in dips. Those at the Fermi level are averaged over about 0.1 eV, so beside a steep edge they take in its tail.", "The rest of the states lies in shells that aren't named, such as most elements' outer s, or in no orbital, as between the atoms. Most metals' empty p shells aren't projected on, so their neighbours' counts and shares take in part of that weight.", "The d shell of Sc is wide enough to take in part of the neighbours' states, so its weight in the filled states and at the Fermi level can be too high.", "These states are calculated without spin–orbit coupling, which would split Ir 5d and Sn 5p."], "structure": {"cell": {"a": 7.518, "c": 3.46}, "sites": [["Sc", "3f", 0.3944, 0, 0], ["Ir", "1a", 0, 0, 0], ["Ir", "2d", "1/3", "2/3", 0.5], ["Sn", "3g", 0.7244, 0, 0.5]], "relaxed_in": "r²SCAN", "starting_structure": "a calculated one, made by putting other elements into a structure from the Materials Project or the Crystallography Open Database and relaxing it with the learned potential PET-OMat"}, "values": {"filled_shells": {"Sc 3d": {"electrons_per_atom": 1.8, "centre_eV": -2.21, "lower_mark_eV": -5.6, "upper_mark_eV": -0.3}, "Ir 5d": {"electrons_per_atom": 8.2, "centre_eV": -2.62, "lower_mark_eV": -4.3, "upper_mark_eV": -1.1}, "Sn 5s": {"electrons_per_atom": 1.4, "centre_eV": -8.1, "lower_mark_eV": -9.8, "upper_mark_eV": -3.4}, "Sn 5p": {"electrons_per_atom": 2.9, "centre_eV": -3.38, "lower_mark_eV": -6.2, "upper_mark_eV": -0.6}}, "states_at_the_fermi_level_per_eV_per_atom": 0.45, "mean_states_per_eV_per_atom_in_ranges_from_the_fermi_level": {"−1.5 to 0 eV": 0.61, "−0.3 to 0 eV": 0.71, "0 to 0.3 eV": 0.38, "0 to 1.5 eV": 0.26}, "shares_at_the_fermi_level_percent": {"Sc 3d": 32, "Ir 5d": 30, "Sn 5p": 29, "Sn 5s": 1, "the rest": 7}, "states_at_the_fermi_level_per_eV_per_atom_of_its_element": {"Sc 3d": 0.43, "Ir 5d": 0.41, "Sn 5s": 0.015, "Sn 5p": 0.39}}, "ground_state": {"method": "r²SCAN", "program": "our DFT code", "energy_above_hull_meV_per_atom": 0, "magnetic_order": "none"}, "notes_on_the_results": {"notes": ["Within 1.5 eV of the Fermi level the density of states, per eV and atom and averaged over about 0.1 eV, is highest (0.81) at −0.70 eV. Within 1.5 eV of the Fermi level it is lowest (0.17) at +0.75 eV."]}, "run_times": {"this_property": ["Our DFT code, r²SCAN single point with density of states (9 atoms, 360 k-points, 1,900-point k-mesh for the density of states): 26 s on 16 vCPUs (AMD EPYC)."]}}